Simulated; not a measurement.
{"formula": "CaWO4", "space_group": "I4_1/a", "property": "the electronic and static permittivities, Born charges and optical vibrations at Γ", "method": {"name": "the dielectric response, starting from the crystal as relaxed in BLYP", "program": "our DFT code", "run_in": "BLYP", "as_run": ["Our DFT code calculated the response to a field and the vibrations at Γ by perturbation theory in BLYP, for the relaxed crystal."], "by_quantity": ["birefringence: BLYP, of the electrons alone, at long wavelengths; in size", "refractive index: BLYP, of the electrons alone, at long wavelengths"], "in_general": "Perturbation theory gives the electronic permittivity and, except in most magnets, the Born charges. Where it can't take the ground state's functional, another stands in. Harmonic vibrations give the ions' part. Against measurements, r²SCAN's electronic permittivity was typically 5% off (HSE06's 2%), at worst 31% high or 66% low, and the top frequency 3%. Across 120 crystals, r²SCAN's static permittivity was typically 4% off below 20, and 21% above. Our DFT code gives the electrons' response and force constants. A repeat uses VASP. Our own scripts take slopes where runs give only forces or Berry phases, impose symmetry and sum rules, find the modes, and apply Gonze and Lee's formulas."}, "notes": ["Our DFT code calculated the response to a field and the vibrations at Γ by perturbation theory in BLYP, for the relaxed crystal."], "values": {"electronic_permittivity": 3.63, "static_permittivity": 11.6, "refractive_index": 1.905, "birefringence": 0.01, "lowest_optical_vibration_at_Γ_in_cm⁻¹": 88, "highest_vibration_at_Γ_without_the_longitudinal_shift_in_cm⁻¹": 875, "highest_vibration_at_Γ_with_the_longitudinal_shift_in_cm⁻¹": 875}, "structure": {"origin_choice": 2, "cell": {"a": 5.361, "c": 11.68}, "sites": [["Ca", "4a", 0, 0.25, 0.125], ["W", "4b", 0, 0.25, 0.625], ["O", "16f", 0.1459, 0.0071, 0.7093]], "relaxed_in": "BLYP", "starting_structure": "a measured one from the Crystallography Open Database"}, "notes_on_the_results": {"notes": ["Electronic permittivity ε∞, with the ions held: 3.62 in the plane of a and b and 3.66 along c, with a mean of 3.63. Well below the gap and above the vibrations, the mean gives a refractive index of 1.905, and the birefringence is 0.010, with the higher index for a field along c.", "Born charges in e, as means over directions: Ca +2.86, W +4.27, O −1.78 (principal values −3.13, −1.18 and −1.05).", "Static permittivity, with the ions free and the cell held: 12.1 in the plane of a and b and 10.7 along c, with a mean of 11.6. Of the 8.00 that the ions add to the mean, 4.31 comes from the vibration at 169 cm⁻¹ (kinetic energy 75% Ca and 19% O), 1.11 from that at 228 cm⁻¹ (86% O) and 0.90 from that at 150 cm⁻¹ (79% Ca and 17% W). The polar vibrations' mean frequency, weighted by what each adds and taken over inverse squares, is 189 cm⁻¹.", "Optical vibrations at Γ, without the longitudinal shift, run from 88 to 875 cm⁻¹, and number 33. The lowest one's kinetic energy is 84% W and 14% O, and the highest one's 100% O. With the field that a long polar wave brings, the polar vibrations reach 854 cm⁻¹ at most, so the highest frequency is still the 875 of one that isn't polar."]}, "run_times": {"this_calculation": ["Our DFT code, BLYP DFPT Γ-point phonons, permittivity and Born charges with their ground state (12 atoms, 75 k-points): 39 s on 16 vCPUs (Intel Xeon)."]}}